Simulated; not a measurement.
{"formula": "Fe6Ni5Ga", "space_group": "Immm", "property": "magnetic ground state among collinear orders", "method": {"name": "r²SCAN", "program": "dft", "known_error": "On metals of V to Ni other than oxides and halides in our tests, it told rightly whether a magnet has a net moment or is an antiferromagnet in 82 of 96, made strong magnets' net moments 14% too large on average, and gave moments to 13 of 22 that have no magnetic order. Its competing phases and elements may have used any of our builds. Put on one zero, their energies agreed within 0.13 meV per atom in nine of ten, but about one magnetic run in fifty ended in another state."}, "notes": ["The moments are spins alone, and a site's is that within a sphere whose radius is about 0.4 of its atom's shortest bond.", "A label such as Fe1 counts that element's sites, in the structure's order.", "Moments that are too large can reverse the polarisation's sign, as they do in iron.", "r²SCAN puts the magnetic metals Cr, Fe and Co too low in energy beside many of their compounds, so one that has been made can seem unstable, most of all where that element is among its competing phases.", "In our tests r²SCAN made most magnetic metals' net moments too large, a few by over half. A weak moment can be several times too large, and even a large one may not be real."], "caution": "Some of these results are doubtful; see the notes after them.", "values": {"magnetic_order": "ferromagnetic", "kind_of_order_is_decided_in_this_method": true, "net_moment_μB_per_formula_unit": 20.06, "magnetisation_T": 1.7, "site_moments_μB": {"Fe1": 2.9, "Fe2": 2.9, "Ni1": 0.86, "Ni2": 0.81, "Ni3": 0.65, "Ga": -0.1}, "spin_polarisation_at_fermi_level_percent": -52, "list_of_orders": [{"order": "parallel spins", "energy_meV_per_magnetic_atom": 0}, {"order": "spins opposed in none of the Fe2–Fe2 pairs at 2.47 Å, half of the Fe1–Fe1 pairs at 3.46 Å and half at 3.85 Å", "energy_meV_per_magnetic_atom": 51}, {"order": "spins opposed in none of the Fe2–Fe2 pairs at 2.47 Å, all of the Fe1–Fe1 pairs at 3.46 Å and all at 3.85 Å", "energy_meV_per_magnetic_atom": 109}, {"order": "spins opposed in all of the Fe2–Fe2 pairs at 2.47 Å, none of the Fe1–Fe1 pairs at 3.46 Å and none at 3.85 Å", "energy_meV_per_magnetic_atom": 127}]}, "structure": {"cell": {"a": 3.569, "b": 7.293, "c": 10.541}, "sites": [["Fe", "4g", 0, 0.2373, 0], ["Fe", "8l", 0, 0.2565, 0.3313], ["Ni", "2b", 0, 0.5, 0.5], ["Ni", "4i", 0, 0, 0.1707], ["Ni", "4j", 0.5, 0, 0.336], ["Ga", "2c", 0.5, 0.5, 0]], "relaxed_in": "r²SCAN", "starting_structure": "a calculated one from the Alexandria database"}, "ground_state": {"method": "r²SCAN", "program": "dft", "energy_above_hull_meV_per_atom": 26}, "notes_on_the_results": {"notes": ["By their coarse meshes of k-points, the list's energies can be several meV off.", "The polarisation is averaged over about 0.1 eV, and is negative since it favours the minority spin.", "This is the lowest state found from 19 collinear starts. The list's distances and energies, per Fe or Ni atom, are from rougher runs with fewer k-points, on the structure relaxed from parallel spins. With the two compared states relaxed and with the full k-points, the best other state of short period (spins opposed in none of the Fe2–Fe2 pairs at 2.47 Å, all of Fe1–Fe1 at 3.46 Å and all at 3.85 Å) lies 108 meV per Fe or Ni atom higher. An order that turns over less often, as with two layers up and two down, or unevenly, as with one spin in four, lies closer to parallel spins, at +51 meV per Fe or Ni atom in the rougher runs, but isn't counted as the best other state. The list leaves out further states, from +161 up."]}}